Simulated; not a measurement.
{"formula": "PtS", "space_group": "P4_2/mmc", "property": "an insulator's quasiparticle gap, as photoemission measures it", "method": {"name": "a repeat of G₀W₀, starting from the crystal as relaxed in r²SCAN", "program": "VASP 6.6.1", "settings": {"start": "r²SCAN"}, "as_run": ["G₀W₀ was repeated only on a coarser k-mesh and with the smaller bases, with no estimate of the repeat's own error. The corrections for finer meshes and for the largest basis are our DFT code's in both results, and are unchecked."], "by_quantity": ["band gap, least direct gap: G₀W₀ from r²SCAN"], "the_first_calculation_in_general": "One step of many-body perturbation theory corrects a starting functional's band edges for screened exchange and correlation. Excitons, phonons and spin–orbit coupling, which usually lower absorption edges, are left out. Started from r²SCAN it averaged 0.1 eV above 24 simple solids' measured gaps, and started from HSE06 0.3, scattering by 0.2. From r²SCAN, shallow filled d levels left gaps too narrow, by 1.4 eV in CuCl and 0.5 in ZnO, probably partly because our basis is incomplete. Our DFT code calculates the quasiparticle levels. Our own scripts extrapolate them in plane waves and k-points, interpolate the corrections onto the crystal's denser bands, and for heavy atoms may estimate spin–orbit coupling from its effect in r²SCAN."}, "notes": ["VASP repeated G₀W₀ from r²SCAN on the ground state's structure, with its own PAW files, on 64 k-points. VASP also repeated the runs that extrapolate the basis, up to a cutoff of 260 eV in the screening, on a coarse mesh. The corrections for finer meshes and higher cutoffs are our DFT code's."], "caution": "Some of these results are doubtful; see the notes after them.", "values": {"band_gap_by_G₀W₀_from_r²SCAN_in_eV": 1.41, "least_direct_gap_by_G₀W₀_from_r²SCAN_in_eV": 1.54, "excess_of_the_least_direct_gap_over_the_band_gap_by_G₀W₀_from_r²SCAN_in_eV": 0.13}, "structure": {"cell": {"a": 3.495, "c": 6.112}, "sites": [["Pt", "2c", 0, 0.5, 0], ["S", "2e", 0, 0, 0.25]], "relaxed_in": "r²SCAN", "starting_structure": "a measured one from the Crystallography Open Database"}, "notes_on_the_results": {"notes": ["Band gap by G₀W₀: 1.41 eV with VASP's runs in place of those of our DFT code, against 1.43 from our DFT code alone. The least direct gap is 1.54 eV, against 1.46.", "G₀W₀ was repeated only on a coarser k-mesh and with the smaller bases, with no estimate of the repeat's own error. The corrections for finer meshes and for the largest basis are our DFT code's in both results, and are unchecked."]}, "run_times": {"this_calculation": ["VASP, G₀W₀@r²SCAN quasiparticle energies with their ground state, 4 runs (4 atoms): from 29 s (8 k-points, 192 bands, 100 eV screening cutoff) to 6.0 min (64 k-points, 192 bands, 100 eV screening cutoff) on 16 vCPUs, summing to 9.2 min."]}}